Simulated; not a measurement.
{"formula": "Y3Zn2In3", "space_group": "Cmcm", "property": "orbital make-up of the electronic states", "method": {"name": "r²SCAN, with Löwdin's projections of the states", "program": "our DFT code", "known_error": "In our tests on 61 crystals, our DFT code and VASP agreed within 0.05 eV on a centre and 1 point on a share nine times in ten, but another choice of orbitals often changes a share by 10 to 60% of itself, and typically moves a centre by 0.1 eV, or by 0.3 for an early metal's d and 0.7 for a metal's p."}, "notes": ["Our DFT code projects the states on free atoms' orbitals, made orthogonal by Löwdin's method, and our own script averages over energy, so counts and shares are approximate.", "A shell's centre is the mean energy of the middle 80% of its filled states, over all its element's atoms, and its marks are the means around their 10% and 90% points. Its count includes its share of the bonds, so a formally empty shell has one too.", "In our tests against measurement (in arXiv:1505.05245 and arXiv:2007.11150), r²SCAN put the d states of Zn and Cd 1.6 to 3.2 eV too high.", "Energies are from the Fermi level, and states are counted down to −17 eV. A shell may have gaps between its marks, so its centre is a mean and needn't be a level. Weight in a distant band can pull a mark far out, and the centre too.", "Densities of states are of both spins, and are converged to about 5%, except beside narrow peaks and in dips. Those at the Fermi level are averaged over about 0.1 eV, so beside a steep edge they take in its tail.", "The rest of the states lies in shells that aren't named, such as most elements' outer s, or in no orbital, as between the atoms. Most metals' empty p shells aren't projected on, so their neighbours' counts and shares take in part of that weight.", "The d shell of Y is wide enough to take in part of the neighbours' states, so its weight in the filled states and at the Fermi level can be too high.", "These states are calculated without spin–orbit coupling, which would split In 5p."], "caution": "The crystal's structure or ground state is in some doubt; see the notes after the results.", "values": {"filled_shells": {"Y 4d": {"electrons_per_atom": 2.1, "centre_eV": -1.77, "lower_mark_eV": -5.7, "upper_mark_eV": -0.2}, "Zn 3d": {"electrons_per_atom": 9.9, "centre_eV": -7.44, "lower_mark_eV": -7.6, "upper_mark_eV": -7.3}, "In 5s": {"electrons_per_atom": 1.2, "centre_eV": -5.9, "lower_mark_eV": -8.1, "upper_mark_eV": -2.5}, "In 5p": {"electrons_per_atom": 2.8, "centre_eV": -2.22, "lower_mark_eV": -5.8, "upper_mark_eV": -0.6}}, "states_at_the_fermi_level_per_eV_per_atom": 0.42, "mean_states_per_eV_per_atom_in_ranges_from_the_fermi_level": {"−1.5 to 0 eV": 0.65, "−0.3 to 0 eV": 0.56, "0 to 0.3 eV": 0.47, "0 to 1.5 eV": 0.51}, "shares_at_the_fermi_level_percent": {"Y 4d": 67, "In 5p": 21, "In 5s": 2, "Zn 3d": 1, "the rest": 9}, "states_at_the_fermi_level_per_eV_per_atom_of_its_element": {"Y 4d": 0.76, "Zn 3d": 0.012, "In 5s": 0.02, "In 5p": 0.24}}, "structure": {"cell": {"a": 4.532, "b": 11.025, "c": 15.282}, "sites": [["Y", "4c", 0, 0.1432, 0.25], ["Y", "8f", 0, 0.4174, 0.1131], ["Zn", "8f", 0, 0.2909, 0.6063], ["In", "4c", 0, 0.854, 0.25], ["In", "8f", 0, 0.1217, 0.0387]], "relaxed_in": "r²SCAN", "starting_structure": "a calculated one from the Alexandria database"}, "ground_state": {"method": "r²SCAN", "program": "our DFT code", "energy_above_hull_meV_per_atom": 43, "magnetic_order": "ferromagnetic"}, "notes_on_the_results": {"notes": ["Within 1.5 eV of the Fermi level the density of states, per eV and atom and averaged over about 0.1 eV, is highest (0.88) at −0.90 eV. It stays above half of that from −2.03 to −0.03 eV, which reaches beyond those 1.5 eV. Within 1.5 eV of the Fermi level it is lowest (0.37) at the upper end of that range.", "The remaining notes are on the crystal's structure and ground state.", "DFT often gives a metal weak moments that the real one lacks, so this one's may not be real."]}, "run_times": {"this_property": ["Our DFT code, r²SCAN single point with density of states (16 atoms, 243 k-points, 1,280-point k-mesh for the density of states, spin-polarised): 4.9 min on 16 vCPUs (Intel Xeon)."]}}